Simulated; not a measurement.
{"material": "amorphous Nb₀.₈Ba₀.₂O₂.₂ on monolayer WS₂", "family": "amorphous insulators on monolayer channels", "design": {"channel": "WS2", "host": "Nb", "guest": "Ba", "share": 0.2, "nitrogen": 0}, "what": "one cell of amorphous Nb₀.₈Ba₀.₂O₂.₂", "formula": "Ba6Nb24O66", "method": "Quenched from the melt with the learned potential PET-MAD, which also gave the vibrations, and relaxed with its cell in r²SCAN (our DFT code). The gap with vibrations is from one snapshot, so its difference from the gap at rest is noisy. A gap is at Γ. It passes over one filled level for every 20 anions, and up to as many empty ones that are spread over fewer than ten atoms. The number of empty levels that are passed over is 0 in r²SCAN, 1 in HSE06, and in dielectric-dependent PBE0 2 at rest and 1 in the snapshot. So those four gaps may not all end on the same level. With no empty level passed over in each, and the same filled ones, the gaps would be 3.72, 4.78, 5.84 and 5.32 eV. Our DFT code is version 0.2.0, and VASP is version 6.6.1, in our patched build r10. PET-MAD gives forces in two ways, as the gradient of its energy and by a quicker direct prediction, which needn't agree with it. This cell was quenched with the gradient, and the glasses in the method's own check against measurements with the direct forces. The optical permittivity is from r²SCAN in VASP.", "check_against_measurements": {"summary": "This method failed its check, against 20 barriers for holes by photoemission on MoS₂ and WS₂ of one or more layers. A change of insulator was 1.31 eV off (root mean square), where 0.5 was allowed and predicting no change gives 1.28. The values were 1.0 eV off, and the worst, one each of TiO₂ and ZnO, 2.5 eV. Three changes of channel on silica were 0.95 eV off, against 0.57. Six conduction edges by internal photoemission were from 0.4 eV too low to 1.4 eV too high. These figures are from before hydrogen was tethered to the anions in the melt. The channel's gap, which the barrier for electrons subtracts, is unchecked, as are the density, the permittivity and the bonds.", "properties": {}}, "caveats": ["By our own rule, a cell is partly crystallised if its cations' strongest Bragg peak is over half a perfect crystal's. Glassy ones have 0.15 to 0.4 of it, and some lie between.", "The hybrid's gaps of these glasses can miss those of real films by about 2 eV either way. Silica's is 9.9 eV against a measured 8.9 (Afanas'ev and Stesmans, 2000)."], "quench_ps": 13.8, "partly_crystallised": false, "density_g_cm3": 4.002, "optical_permittivity_zz": 3.543, "gap_ev": {"r2scan": 3.723, "hse06": 4.787, "dielectric_dependent_pbe0": 5.929, "dielectric_dependent_pbe0_with_vibrations": 5.448}, "cations": {"Ba": {"anions_around": 6.333, "median_bond_angstrom": 2.769}, "Nb": {"anions_around": 5.125, "median_bond_angstrom": 1.939}}, "largest_force_left_ev_angstrom": 0.055, "structure_from_learned_potential": {"lattice_angstrom": [[11.961, 0.0, 0.0], [0.0, 11.961, 0.0], [0.0, 0.0, 11.961]], "sites_fractional": [["Nb", 0.0206, 0.0704, 0.3118], ["Nb", 0.0178, 0.6356, 0.6165], ["O", 0.8178, 0.3261, 0.5081], ["Ba", 0.2825, 0.8188, 0.2085], ["O", 0.0075, 0.8906, 0.852], ["O", 0.0964, 0.5267, 0.5535], ["O", 0.3151, 0.5768, 0.9383], ["Nb", 0.5075, 0.7694, 0.9246], ["O", 0.189, 0.5958, 0.1321], ["O", 0.1762, 0.4087, 0.8486], ["O", 0.0193, 0.5071, 0.2664], ["O", 0.8359, 0.9377, 0.0346], ["Nb", 0.7174, 0.2308, 0.5583], ["O", 0.1367, 0.6919, 0.3444], ["O", 0.7031, 0.7877, 0.1716], ["O", 0.4275, 0.4404, 0.4239], ["O", 0.462, 0.7059, 0.5475], ["O", 0.0284, 0.7663, 0.5316], ["O", 0.5523, 0.5049, 0.2124], ["O", 0.0605, 0.5905, 0.9561], ["Ba", 0.4957, 0.1128, 0.2893], ["O", 0.5882, 0.3237, 0.5729], ["Nb", 0.0056, 0.8003, 0.3732], ["O", 0.0561, 0.811, 0.0364], ["Nb", 0.7247, 0.3502, 0.1607], ["O", 0.4306, 0.4809, 0.6524], ["Nb", 0.5021, 0.5603, 0.3395], ["O", 0.8036, 0.0704, 0.5642], ["O", 0.0534, 0.2816, 0.6521], ["O", 0.6343, 0.5391, 0.4414], ["Ba", 0.0241, 0.3419, 0.4503], ["Nb", 0.8845, 0.5759, 0.2602], ["Nb", 0.1928, 0.5593, 0.2769], ["Nb", 0.7725, 0.0173, 0.4213], ["O", 0.4123, 0.7912, 0.0358], ["O", 0.6162, 0.0345, 0.1182], ["O", 0.0351, 0.0978, 0.4585], ["Nb", 0.1807, 0.2941, 0.7342], ["O", 0.788, 0.4492, 0.2734], ["O", 0.5848, 0.0541, 0.8739], ["O", 0.0693, 0.6843, 0.7567], ["Nb", 0.7395, 0.7219, 0.0495], ["Nb", 0.9435, 0.2346, 0.0004], ["Nb", 0.5007, 0.61, 0.6653], ["O", 0.4686, 0.8769, 0.8188], ["O", 0.2674, 0.3918, 0.0735], ["O", 0.68, 0.1559, 0.4173], ["Nb", 0.198, 0.2858, 0.1783], ["O", 0.4128, 0.8999, 0.3721], ["O", 0.8572, 0.7108, 0.912], ["O", 0.6434, 0.9348, 0.3884], ["O", 0.6143, 0.6455, 0.9899], ["O", 0.886, 0.8966, 0.4187], ["Nb", 0.6865, 0.0076, 0.9951], ["Nb", 0.0087, 0.7325, 0.9018], ["O", 0.3012, 0.3086, 0.6312], ["O", 0.7052, 0.422, 0.0313], ["O", 0.9803, 0.0979, 0.9231], ["O", 0.7771, 0.2471, 0.7197], ["O", 0.8666, 0.615, 0.4187], ["O", 0.4775, 0.6533, 0.8136], ["Ba", 0.78, 0.4882, 0.8335], ["O", 0.6546, 0.5749, 0.667], ["Nb", 0.6644, 0.1973, 0.8168], ["Nb", 0.5252, 0.8338, 0.447], ["O", 0.3012, 0.1815, 0.1856], ["O", 0.3683, 0.0611, 0.703], ["O", 0.1769, 0.1614, 0.7971], ["O", 0.3437, 0.6029, 0.298], ["O", 0.5255, 0.9194, 0.5871], ["O", 0.208, 0.3974, 0.2983], ["O", 0.6931, 0.7544, 0.5184], ["O", 0.9346, 0.737, 0.2527], ["O", 0.8635, 0.0801, 0.3004], ["O", 0.5912, 0.3214, 0.8542], ["Nb", 0.1956, 0.5036, 0.9755], ["Ba", 0.0084, 0.0633, 0.6904], ["Ba", 0.4863, 0.4425, 0.0129], ["O", 0.8488, 0.2529, 0.1279], ["O", 0.0951, 0.9191, 0.3197], ["O", 0.652, 0.8502, 0.9517], ["O", 0.9175, 0.3399, 0.9018], ["O", 0.6002, 0.1308, 0.6805], ["O", 0.0436, 0.0282, 0.1341], ["O", 0.7611, 0.1473, 0.9434], ["Nb", 0.4978, 0.0032, 0.7173], ["Nb", 0.9874, 0.9586, 0.0084], ["O", 0.5385, 0.715, 0.3374], ["Nb", 0.7405, 0.6152, 0.5252], ["O", 0.596, 0.2766, 0.1803], ["Nb", 0.4315, 0.3331, 0.5379], ["O", 0.833, 0.6048, 0.1106], ["O", 0.0822, 0.2755, 0.0603], ["O", 0.8696, 0.5875, 0.6398], ["O", 0.0798, 0.2109, 0.2729], ["O", 0.4172, 0.209, 0.4592]]}, "structure_after_r2scan": {"lattice_angstrom": [[11.84, 0.399, 0.166], [0.399, 11.719, 0.228], [0.166, 0.228, 12.309]], "sites_fractional": [["Nb", 0.0345, 0.0729, 0.3322], ["Nb", 0.018, 0.626, 0.6269], ["O", 0.7942, 0.3606, 0.5354], ["Ba", 0.3902, 0.8315, 0.2149], ["O", 0.9899, 0.8893, 0.8714], ["O", 0.1048, 0.5011, 0.5987], ["O", 0.303, 0.568, 0.901], ["Nb", 0.4972, 0.7641, 0.9037], ["O", 0.2043, 0.5985, 0.1005], ["O", 0.1575, 0.4083, 0.8341], ["O", 0.0432, 0.5264, 0.2443], ["O", 0.7826, 0.9217, 0.0458], ["Nb", 0.7092, 0.243, 0.5807], ["O", 0.1699, 0.694, 0.3242], ["O", 0.6152, 0.7962, 0.1541], ["O", 0.4196, 0.4747, 0.4245], ["O", 0.4825, 0.7171, 0.5666], ["O", 0.046, 0.743, 0.519], ["O", 0.5983, 0.4965, 0.2102], ["O", 0.0475, 0.5817, 0.9599], ["Ba", 0.5213, 0.1178, 0.3053], ["O", 0.561, 0.3175, 0.5781], ["Nb", 0.0459, 0.8012, 0.3722], ["O", 0.0026, 0.7962, 0.0527], ["Nb", 0.7261, 0.3626, 0.1561], ["O", 0.4046, 0.4887, 0.6451], ["Nb", 0.5201, 0.556, 0.3282], ["O", 0.8241, 0.0931, 0.5832], ["O", 0.0254, 0.2832, 0.6533], ["O", 0.6445, 0.5095, 0.4263], ["Ba", 0.0234, 0.3476, 0.4504], ["Nb", 0.8978, 0.5775, 0.2639], ["Nb", 0.2206, 0.5633, 0.2393], ["Nb", 0.7994, 0.0364, 0.4445], ["O", 0.3985, 0.7674, 0.0132], ["O", 0.5355, 0.0223, 0.109], ["O", 0.0621, 0.112, 0.4659], ["Nb", 0.1589, 0.3055, 0.7165], ["O", 0.8254, 0.4414, 0.2536], ["O", 0.54, 0.0649, 0.8719], ["O", 0.0431, 0.6879, 0.7605], ["Nb", 0.7127, 0.7427, 0.0559], ["Nb", 0.9629, 0.2268, 0.0111], ["Nb", 0.5019, 0.5941, 0.6649], ["O", 0.4466, 0.8774, 0.8017], ["O", 0.271, 0.384, 0.0543], ["O", 0.6825, 0.1665, 0.4466], ["Nb", 0.2145, 0.2751, 0.1711], ["O", 0.4635, 0.9151, 0.3961], ["O", 0.8343, 0.7063, 0.9128], ["O", 0.6919, 0.9315, 0.4124], ["O", 0.6179, 0.6503, 0.9832], ["O", 0.9369, 0.9327, 0.4211], ["Nb", 0.6301, 0.0093, 0.9974], ["Nb", 0.9842, 0.7278, 0.9097], ["O", 0.2715, 0.3169, 0.6023], ["O", 0.7015, 0.4182, 0.0199], ["O", 0.9482, 0.0902, 0.9332], ["O", 0.7468, 0.2712, 0.7414], ["O", 0.8879, 0.5548, 0.4227], ["O", 0.497, 0.6336, 0.8117], ["Ba", 0.7853, 0.4871, 0.8338], ["O", 0.6525, 0.5328, 0.6529], ["Nb", 0.6313, 0.2087, 0.8302], ["Nb", 0.569, 0.8296, 0.47], ["O", 0.3273, 0.1726, 0.185], ["O", 0.3817, 0.0719, 0.6566], ["O", 0.1766, 0.1685, 0.7816], ["O", 0.3785, 0.5969, 0.2403], ["O", 0.5718, 0.9125, 0.6025], ["O", 0.2311, 0.4006, 0.2722], ["O", 0.7103, 0.7079, 0.4977], ["O", 0.9379, 0.7421, 0.2949], ["O", 0.8736, 0.1232, 0.3326], ["O", 0.54, 0.3289, 0.8616], ["Nb", 0.1919, 0.4933, 0.9551], ["Ba", 0.0095, 0.0631, 0.7148], ["Ba", 0.4793, 0.4713, 0.0222], ["O", 0.8572, 0.257, 0.1228], ["O", 0.1273, 0.9287, 0.3139], ["O", 0.6249, 0.8585, 0.9335], ["O", 0.9338, 0.3364, 0.9118], ["O", 0.6103, 0.129, 0.691], ["O", 0.9908, 0.0236, 0.141], ["O", 0.7064, 0.1461, 0.9597], ["Nb", 0.5011, 0.0064, 0.7114], ["Nb", 0.9422, 0.949, 0.0274], ["O", 0.5395, 0.7088, 0.3519], ["Nb", 0.753, 0.5576, 0.5185], ["O", 0.6179, 0.2675, 0.188], ["Nb", 0.4099, 0.3486, 0.527], ["O", 0.8165, 0.6486, 0.1412], ["O", 0.11, 0.2453, 0.0556], ["O", 0.8716, 0.5777, 0.6404], ["O", 0.0989, 0.2063, 0.2692], ["O", 0.4044, 0.2413, 0.432]]}, "run_times": ["r²SCAN and HSE06 on the channel in our DFT code, 2 runs (3 to 12 atoms): 22 to 28 s each on 16 vCPUs (AMD EPYC, Intel Xeon).", "melt and quench of the film with PET-MAD, 16 runs (124 atoms): 1,020 to 2,087 s each on 4 vCPUs (AMD EPYC, Intel Xeon).", "relaxation of the sheet on the film with PET-MAD and D3, 16 runs (160 atoms): 394 to 878 s each on 4 vCPUs (AMD EPYC).", "r²SCAN+rVV10 relaxation of the stack in our DFT code, 16 runs (160 atoms): 66 to 257 s each on 16 vCPUs (AMD EPYC, Intel Xeon).", "melt, quench and vibrations of the glass with PET-MAD, on its energy's gradient, 6 runs (96 atoms): 2,501 to 3,493 s each on 4 vCPUs (AMD EPYC).", "r²SCAN relaxation of the glass in our DFT code, 6 runs (96 atoms): 275 to 470 s each on 16 vCPUs (AMD EPYC, Intel Xeon).", "levels of the glass in our DFT code, once with HSE06 and twice with dielectric-dependent PBE0, 6 runs (96 atoms): 262 to 711 s each on 16 vCPUs (AMD EPYC, Intel Xeon)."]}